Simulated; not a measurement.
{"material": "amorphous Fe₄₆B₃₁Co₁₃Ti₁₀", "nominal_atomic_percent": {"B": 31.0, "Co": 13.0, "Fe": 46.0, "Ti": 10.0}, "how_its_cells_were_made": "The learned potential PET-OMat-S 1.0 cooled 4 melts of about 100 atoms (starting temperature 2600 to 3000 K) at 71 to 84 K/ps, with its pressure corrected to DFT's, to 45% of their starting temperature, and then to 300 K in a few ps. VASP, in r²SCAN at one k-point, with collinear spin from a ferromagnetic start, then relaxed each glass's atoms and volume at 0 K. So fast a quench leaves more disorder than a real glass has, and the composition may really crystallise or unmix.", "cell": "Number 4 of 4. One cell's values scatter about the glass's.", "atoms_in_the_cell": {"B": 31, "Co": 13, "Fe": 46, "Ti": 10}, "structure": {"method": "A learned potential's quench, relaxed in r²SCAN by VASP.", "cubic_cell_side_angstrom": 10.036, "positions_angstrom": {"B": [[1.12, 9.55, 9.77], [5.05, 8.44, 9.75], [7.15, 7.71, 1.87], [7.61, 0.25, 1.78], [1.79, 4.07, 6.39], [2.81, 7.12, 2.99], [4.39, 8.7, 6.56], [5.55, 1.9, 9.01], [8.87, 5.22, 0.56], [7.84, 7.32, 8.47], [9.14, 1.5, 8.59], [5.7, 7.26, 1.04], [3.95, 1.95, 6.61], [7.73, 3.21, 6.23], [2.18, 9.41, 4.59], [7.64, 3.84, 0.73], [6.89, 6.12, 5.36], [4.1, 5.32, 8.0], [9.9, 8.01, 5.59], [0.3, 1.25, 7.28], [8.59, 8.76, 1.76], [4.94, 5.52, 1.12], [6.75, 6.44, 7.34], [0.07, 6.1, 1.44], [0.1, 4.13, 3.86], [4.12, 4.29, 4.07], [5.46, 0.19, 9.77], [1.87, 6.17, 1.13], [5.28, 9.18, 3.77], [3.99, 3.8, 0.92], [7.44, 9.41, 6.7]], "Co": [[6.98, 5.73, 1.29], [7.89, 5.27, 8.98], [4.29, 1.7, 0.67], [1.51, 7.54, 9.33], [1.04, 5.67, 3.02], [3.33, 0.26, 5.79], [8.56, 9.52, 5.13], [3.83, 8.17, 4.67], [9.02, 4.47, 2.28], [1.98, 3.3, 0.64], [2.96, 5.91, 4.75], [1.85, 1.29, 4.01], [3.79, 4.04, 6.25]], "Fe": [[3.64, 7.35, 1.05], [5.8, 0.27, 5.7], [6.84, 1.76, 0.63], [8.97, 7.29, 0.21], [3.69, 7.61, 8.39], [9.72, 2.38, 4.98], [9.44, 2.94, 0.19], [3.31, 2.62, 2.61], [5.77, 1.11, 2.85], [2.14, 5.6, 7.59], [7.1, 2.06, 4.61], [0.69, 5.11, 9.7], [8.36, 1.3, 6.63], [8.27, 2.16, 2.49], [2.05, 3.7, 4.41], [7.2, 8.86, 10.01], [7.57, 2.94, 8.56], [9.28, 0.34, 0.49], [5.63, 6.39, 9.18], [6.26, 8.05, 5.31], [3.3, 5.1, 2.36], [8.13, 4.4, 4.37], [5.86, 2.33, 6.91], [5.46, 9.23, 1.58], [8.21, 7.46, 6.4], [5.94, 4.57, 7.48], [3.22, 5.37, 9.81], [1.97, 2.1, 6.49], [3.2, 9.54, 0.04], [4.41, 0.38, 7.99], [0.65, 2.69, 2.53], [4.74, 6.5, 6.41], [9.75, 0.13, 3.09], [5.93, 4.29, 5.12], [1.99, 9.83, 7.87], [7.21, 9.2, 3.39], [7.06, 0.56, 8.38], [5.69, 3.93, 9.84], [9.87, 6.53, 7.93], [4.44, 2.21, 4.63], [1.26, 7.83, 4.14], [6.08, 8.43, 7.81], [0.67, 10.03, 5.69], [1.65, 0.9, 1.35], [1.16, 1.59, 9.18], [8.19, 5.07, 6.61]], "Ti": [[2.08, 7.84, 6.47], [3.34, 9.68, 2.73], [3.44, 3.08, 8.59], [5.31, 6.58, 3.32], [8.68, 7.12, 3.48], [0.38, 5.7, 5.53], [0.94, 8.27, 1.7], [5.91, 3.72, 2.5], [9.45, 9.18, 8.1], [10.0, 3.6, 7.67]]}}, "density": {"method": "The volume that VASP's r²SCAN gave after the learned potential's quench.", "known_error": "Against 31 measured amorphous metals it was 3% high on average, and its root-mean-square error in a change was 9%.", "g_per_cm3": 6.81}}